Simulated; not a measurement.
{"formula": "LaSb3O9", "space_group": "Cmcm", "property": "band gap", "method": {"name": "HSE06, without phonons or spin–orbit coupling, but for the values that name the coupling", "program": "dft", "known_error": "In our tests on 31 oxides and halides of Zn, Cd, Ga, In, Ge, Sn or Sb, HSE06's gap was nearly always narrower than the measured one, by 0.55 eV on average."}, "notes": ["The change that spin–orbit coupling makes to the gap is from HSE06 made self-consistent with it."], "values": {"band_gap_eV": 3.51, "gap_type": "direct", "valence_top_at": "Γ", "conduction_bottom_at": "Γ", "least_direct_gap_eV": 3.51, "band_gap_with_spin_orbit_eV": 3.52, "least_direct_gap_with_spin_orbit_eV": 3.52}, "structure": {"cell": {"a": 6.556, "b": 8.894, "c": 11.816}, "sites": [["La", "4c", 0, 0.2551, 0.25], ["Sb", "4a", 0, 0, 0], ["Sb", "8f", 0, 0.3783, 0.5917], ["O", "4c", 0, 0.5607, 0.25], ["O", "8f", 0, 0.1638, 0.6151], ["O", "8f", 0, 0.3961, 0.074], ["O", "16h", 0.196, 0.112, 0.0984]], "relaxed_in": "r²SCAN", "starting_structure": "a measured one from the Crystallography Open Database"}, "ground_state": {"method": "r²SCAN", "program": "dft", "energy_above_hull_meV_per_atom": 0, "band_gap_eV": 2.45, "band_gap_with_spin_orbit_eV": 2.46, "magnetic_order": "none"}, "notes_on_the_results": {"notes": ["The remaining notes are on the crystal's structure and ground state.", "The crystal's relaxation began in space group P2_1/m with 26 atoms in the primitive cell, and ended within 0.03 Å of the higher symmetry of space group Cmcm."]}, "run_times": {"this_property": ["HSE06 single point, 2 runs (26 atoms): 33 s (12 k-points) and 2.6 min (24 k-points) on 16 vCPUs (AMD EPYC).", "HSE06+SOC single point (26 atoms, 12 k-points): 6.0 min on 16 vCPUs (AMD EPYC).", "Together these used 2.4 vCPU-hours."]}}